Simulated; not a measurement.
{"formula": "C14H28Eu2N4O24", "space_group": "P-1", "property": "band gap and magnetic moments under pressure", "method": {"name": "r²SCAN+rVV10, from cells of slightly less and more volume with the shape and atoms relaxed, at 0 K", "program": "dft", "known_error": "In our tests of r²SCAN on nine mostly stiff crystals without moments, the gap's dE/d ln V was on average 1.0 eV from the measured one and its dE/dP 7 meV per GPa, though a soft crystal's error per GPa can be many times that, and those tests say nothing of a magnet's slopes."}, "notes": ["The remaining notes are on the crystal's structure and ground state.", "r²SCAN puts Eu's filled 4f levels too high, which narrows the gap of a compound of divalent Eu or closes it, and its volume can be 5% too small. It also binds trivalent Eu too weakly, by about 0.6 eV for each Eu atom beyond its usual error, in our test against measurement.", "Beside the open 4f shell of trivalent Ce, Eu or Yb, the gap in r²SCAN+rVV10 usually opens at the 4f levels, and was 4 to 8 times too narrow in our tests on five oxides.", "r²SCAN+rVV10 can choose the wrong magnetic order, or give one to a crystal that really has none."], "caution": "The crystal's structure or ground state is in some doubt; see the notes after the results.", "values": {"gap_slope_with_pressure_meV_per_GPa": 92.6, "gap_slope_with_log_volume_eV": -2.17, "least_direct_gap_slope_with_log_volume_eV": -2.18, "log_moment_slope_with_log_volume": 0.05, "hydrostatic_bulk_modulus_GPa": 23.5}, "structure": {"cell": {"a": 5.982, "b": 9.302, "c": 13.443, "alpha": 67.9, "beta": 80.92, "gamma": 76.39}, "sites": [["N", "2i", 0.0557, 0.1465, 0.4423], ["N", "2i", 0.4029, 0.4641, 0.105], ["H", "2i", 0.0234, 0.9954, 0.1262], ["H", "2i", 0.1006, 0.2283, 0.1474], ["H", "2i", 0.011, 0.1766, 0.812], ["H", "2i", 0.3057, 0.1271, 0.2167], ["H", "2i", 0.3112, 0.7153, 0.8533], ["H", "2i", 0.3385, 0.0715, 0.5324], ["H", "2i", 0.405, 0.8429, 0.3399], ["H", "2i", 0.3856, 0.6491, 0.325], ["H", "2i", 0.5155, 1.0614, 0.8403], ["H", "2i", 0.3766, 0.1746, 0.9587], ["H", "2i", 0.4624, 0.7423, 0.1383], ["H", "2i", 0.6752, 0.9687, 0.2121], ["H", "2i", 0.4323, 0.4696, 0.7204], ["H", "2i", 0.494, 0.7082, 0.4436], ["Eu", "2i", 0.1645, 0.4052, 0.296], ["C", "2i", 0.0655, 0.6711, 0.0521], ["C", "2i", 0.1048, 0.4431, 0.5293], ["C", "2i", 0.1323, 0.8919, 0.5746], ["C", "2i", 0.1876, 0.0398, 0.5174], ["C", "2i", 0.2964, 0.5815, 0.0237], ["C", "2i", 0.2873, 0.7631, 0.6526], ["C", "2i", 0.395, 0.6178, 0.9185], ["O", "2i", -0.001, 0.3673, 0.8487], ["O", "2i", 0.0302, 0.0743, 0.8047], ["O", "2i", 0.0478, 0.2254, 0.0219], ["O", "2i", 0.1117, 0.424, 0.6258], ["O", "2i", 0.1664, 0.2114, 0.2138], ["O", "2i", 0.2167, 0.6347, 0.701], ["O", "2i", 0.2548, 0.378, 0.4745], ["O", "2i", 0.3586, 0.7539, 0.4018], ["O", "2i", 0.4113, 0.595, 0.271], ["O", "2i", 0.5067, 0.976, 0.2165], ["O", "2i", 0.4782, 0.7871, 0.663], ["O", "2i", 0.4669, 0.8382, 0.0748]], "relaxed_in": "r²SCAN+rVV10", "starting_structure": "a measured one from the Crystallography Open Database"}, "ground_state": {"method": "r²SCAN+rVV10", "program": "dft", "energy_above_hull_meV_per_atom": 112, "band_gap_eV": 0.68, "magnetic_order": "antiferromagnetic", "kind_of_order_is_decided_in_this_method": false}, "notes_on_the_results": {"notes": ["With 2% less and more volume (steps of 0.02 in ln V), and the shape and atoms relaxed, in the same magnetic order, the pressure changes by +0.49 and −0.45 GPa, which is a bulk modulus of 23.5 GPa. Each 1% of volume changes a by 0.48%, b by 0.49% and c by 0.11%, and the angles too.", "The r²SCAN+rVV10 gap changes by +42 meV when squeezed and by −45 meV when stretched, so dE/d ln V is −2.17 eV and dE/dP is 92.6 meV per GPa.", "The gap stays direct, so the least direct gap has nearly the same slope.", "The integral of the spin density's size, which is 0.17 μB per atom, changes by −0.10% when squeezed and by +0.11% when stretched, so d ln m/d ln V is 0.05.", "The remaining notes are on the crystal's structure and ground state.", "The crystal's relaxation moved far from the starting structure.", "Its volume ends 8% smaller and its cell's b ends 7% shorter than in the measured structure from which it began.", "Its Eu has a moment of about 6 μB, which marks it as trivalent, or nearly so. The real trivalent ion has no moment in its ground state, since its orbital moment, which is left out here, cancels its spin. r²SCAN+rVV10 also puts its one empty majority-spin 4f level at or just above the Fermi level, which closes any real gap or makes it far too narrow.", "The magnetic order is undecided, since the lowest states are too close to rank with confidence.", "The gap depends on the order: in r²SCAN+rVV10 and on the same k-points, another state, with a net moment of 6.0 μB per formula unit, has a gap that is 0.06 eV narrower."]}, "run_times": {"this_property": ["r²SCAN+rVV10 relaxation in a fixed cell, 11 runs (72 atoms, 72 k-points, spin-polarised): from 5.2 min (3 steps) to 28 min (9 steps) on 16 vCPUs, summing to 2.8 h.", "r²SCAN+rVV10 single point with band energies, 3 runs (72 atoms, 72 k-points, spin-polarised): from 3.9 min (bands at 48 k-points) to 4.9 min (bands at 47 k-points) on 16 vCPUs (Intel Xeon), summing to 13 min.", "Together these used 49 vCPU-hours."]}}